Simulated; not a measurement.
{"formula": "Hg3(PO4)Cl", "space_group": "P2_13", "property": "elastic stiffness", "method": {"name": "r²SCAN, from the stresses under small strains with the atoms relaxed, at 0 K", "program": "dft", "known_error": "In our tests of r²SCAN on semiconductors and insulators without moments, the bulk modulus was typically 6% from the measured one (167 crystals), and the shear modulus 4%, mostly too high (57)."}, "notes": ["The values leave out spin–orbit coupling.", "The remaining notes are on the crystal's structure and ground state.", "The gap in r²SCAN is typically 20 to 30% too narrow, by our tests."], "caution": "Some of these results are doubtful; see the notes after them.", "structure": {"cell": {"a": 8.348}, "sites": [["Hg", "12b", 0.0506, 0.3966, 0.3524], ["P", "4a", 0.4804, 0.4804, 0.4804], ["O", "4a", 0.375, 0.375, 0.375], ["O", "12b", 0.0942, 0.1212, 0.4107], ["Cl", "4a", 0.734, 0.734, 0.734]], "relaxed_in": "r²SCAN", "starting_structure": "a measured one from the Crystallography Open Database"}, "values": {"bulk_modulus_GPa": null, "shear_modulus_GPa": null, "young_modulus_GPa": null, "poisson_ratio": null, "elastically_stable": null, "elastic_constants_GPa": null, "density_g_per_cm3": 8.36}, "ground_state": {"method": "r²SCAN", "program": "dft", "energy_above_hull_meV_per_atom": 6, "magnetic_order": "none"}, "notes_on_the_results": {"notes": ["A strain of about 1% moves atoms by up to 0.32 Å, too far for the stresses to be taken as linear in it, so there are no reliable elastic constants. The crystal is very soft along that motion, or unstable. Atoms of the site Hg move furthest, one of them roughly along a, under the strain ε₂ = +1%, ε₅ = −1.5%.", "A linear fit to the stresses all the same gives, in GPa, C₁₁ = 73.8, C₁₂ = 63.8, C₄₄ = −8.4 (atoms relaxed under strains of about 1%). By those the crystal would be mechanically unstable, but such a fit can't show that it is. These numbers may be far off, and don't count as results."]}, "run_times": {"this_property": ["r²SCAN relaxation in a fixed cell for the elastic constants, 2 runs (36 atoms, 32 k-points, 9 steps): 1.7 to 1.9 min each on 16 vCPUs (AMD EPYC)."]}}